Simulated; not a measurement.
{"formula": "Li4Sc3InS8", "space_group": "R-3m", "property": "electric field gradients and quadrupole couplings", "method": {"name": "r²SCAN", "program": "dft", "known_error": "In our tests on 74 crystals, 83 quadrupole couplings of various elements lay typically 10% from the measured ones, and within 25% four times in five, though small ones can be far off."}, "notes": ["The gradients are for atoms at rest. Vzz is the tensor's principal value of largest size. A coupling is the size of eQVzz/h, for the isotope's tabulated quadrupole moment Q (Stone, IAEA, INDC(NDS)-0833, 2021). A site's number counts its element's sites in the structure's order.", "Spin–orbit coupling is left out, which can move the gradients at and beside In. In our tests it moved some heavy elements' by next to nothing, and Bi's in Bi₂Se₃ by over half.", "The remaining notes are on the crystal's structure and ground state.", "The gap in r²SCAN is typically 20 to 30% too narrow, by our tests."], "caution": "Some of these results are doubtful; see the notes after them.", "values": {"sites": {"Li1": {"Vzz_1e21_V_per_m2": 0.009, "asymmetry": 0.0, "isotope": "7Li", "quadrupole_coupling_size_MHz": 0.0086, "highest_NQR_line_MHz": 0.0043}, "Li2": {"Vzz_1e21_V_per_m2": -0.012, "asymmetry": 0.94, "isotope": "7Li", "quadrupole_coupling_size_MHz": 0.011, "highest_NQR_line_MHz": 0.006}, "Sc": {"Vzz_1e21_V_per_m2": -0.166, "asymmetry": 0.59, "isotope": "45Sc", "quadrupole_coupling_size_MHz": 0.881, "highest_NQR_line_MHz": 0.182}, "In": {"Vzz_1e21_V_per_m2": -0.24, "asymmetry": 0.0, "Vzz_axis": "along c", "isotope": "115In", "quadrupole_coupling_size_MHz": 4.47, "highest_NQR_line_MHz": 0.744}, "S1": {"Vzz_1e21_V_per_m2": -0.41, "asymmetry": 0.0, "isotope": "33S", "quadrupole_coupling_size_MHz": 0.68, "highest_NQR_line_MHz": 0.34}, "S2": {"Vzz_1e21_V_per_m2": 4.11, "asymmetry": 0.09, "isotope": "33S", "quadrupole_coupling_size_MHz": 6.9, "highest_NQR_line_MHz": 3.46}}}, "structure": {"cell": {"a": 7.413, "c": 18.333}, "sites": [["Li", "3a", 0, 0, 0], ["Li", "9e", 0.5, 0, 0], ["Sc", "9d", 0.5, 0, 0.5], ["In", "3b", 0, 0, 0.5], ["S", "6c", 0, 0, 0.2459], ["S", "18h", 0.1649, 0.8351, 0.086]], "relaxed_in": "r²SCAN", "starting_structure": "a calculated one from the Alexandria database"}, "ground_state": {"method": "r²SCAN", "program": "dft", "energy_above_hull_meV_per_atom": 24, "magnetic_order": "none"}, "notes_on_the_results": {"notes": ["By Löwdin's projections, In's p orbital along the axis of Vzz holds 0.54 electrons, and the two across it 0.54 each on average. These counts move charge from anions to cations, so they compare only between sites with like neighbours, and to about 0.03 electron. In our tests an imbalance of under 0.2 electron followed the gradient poorly.", "Where the asymmetry is near 1, Vzz's sign and axis say little."]}, "run_times": {"this_property": ["r²SCAN single point with electric field gradients (16 atoms, 5×5×5 k-mesh): 11 s on 4 vCPUs (Intel Xeon).", "r²SCAN single point (16 atoms, 5×5×5 k-mesh): 14 s on 4 vCPUs (Intel Xeon).", "Together these used 1.7 vCPU-minutes."]}}